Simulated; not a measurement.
{"formula": "LuZn3As3", "space_group": "P6_3/mmc", "property": "spin–orbit splittings at the band edges", "method": {"name": "r²SCAN with spin–orbit coupling", "program": "dft", "known_error": "In our tests on 11 semiconductors with no atom heavier than tellurium, r²SCAN's split-off energies were typically 5% under the measured ones (in Carrier and Wei, arXiv:cond-mat/0403409), while its gaps are usually too narrow, and its spin splittings have had only one test against measurement (Sakano et al., arXiv:1205.3005)."}, "notes": ["The bands, and so the gap, were made self-consistent with spin–orbit coupling, with no atom moved.", "The crystal has an inversion, which with time reversal keeps every level twofold, so no band's spins are split."], "caution": "The crystal's structure or ground state is in some doubt; see the notes after the results.", "structure": {"cell": {"a": 4.08, "c": 20.295}, "sites": [["Lu", "2a", 0, 0, 0], ["Zn", "2c", "1/3", "2/3", 0.25], ["Zn", "4f", "1/3", "2/3", 0.6278], ["As", "2d", "1/3", "2/3", 0.75], ["As", "4f", "1/3", "2/3", 0.0817]], "relaxed_in": "r²SCAN", "starting_structure": "a calculated one, made by putting other elements into a structure from the Materials Project or the Crystallography Open Database and relaxing it with the learned potential PET-OMat"}, "values": {"r²SCAN_gap_without_the_coupling_eV": 0.47, "r²SCAN_gap_with_the_coupling_eV": 0.38, "valence_top_at": "Γ", "conduction_bottom_at": "M", "valence_spin_splitting_meV": 0, "valence_spin_splitting_coefficient_α_eV_Å": 0, "conduction_spin_splitting_meV": 0, "conduction_spin_splitting_coefficient_α_eV_Å": 0}, "ground_state": {"method": "r²SCAN", "program": "dft", "energy_above_hull_meV_per_atom": 12, "magnetic_order": "none"}, "notes_on_the_results": {"notes": ["Without the coupling, the conduction edge at M has three levels within 299 meV. With it, the second pair of levels there lies 18 meV higher than the first, and the third 297 meV higher. The closest fit to one threefold level has a split-off energy of under 1 meV. That doesn't count as a value, since unrelated levels can fit so small an energy by chance.", "Without the coupling, the valence edge isn't a threefold level that lies clear of the other bands, so it gets no split-off energy.", "The remaining notes are on the crystal's structure and ground state.", "In r²SCAN, a gap as narrow as this crystal's is often half the real one, or less."]}, "run_times": {"this_property": ["r²SCAN+SOC single point with band energies (14 atoms, 98 k-points, with a search for the band edges over many further k-points): 39 s on 16 vCPUs (Intel Xeon)."]}}